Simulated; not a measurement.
{"formula": "BaFeO3", "space_group": "P6_3/mmc", "property": "Bader charges", "method": {"name": "r²SCAN+U (U = 2.5 eV on Fe), with Bader's analysis of the density", "program": "our DFT code", "known_error": "In our tests on over 100 crystals, our DFT code's and VASP's mean charges of an element differed by 0.01 e in the median, and by about 0.3 e at most, in perchlorates, where our DFT code's match a calculation with all the electrons."}, "notes": ["Sites are numbered by element in the order of the structure's list, and are given only where an element's atoms differ by 0.05 e or more.", "A Bader charge is not an oxidation state: in a salt it's usually smaller, and in an alloy it also counts how the atoms share the space.", "Our own script averages the atoms' charges, and gives any maximum of the density on a bond between two like atoms of a non-metal or metalloid to those atoms.", "Electrons between the atoms, as in an electride, count as an atom's unless the density has a maximum there.", "The remaining notes are on the crystal's structure and ground state.", "A crystal with this formula and space group has been made, but this one began from another, predicted structure, and needn't have the same arrangement of atoms.", "r²SCAN+U can choose the wrong magnetic order, or give one to a crystal that really has none."], "caution": "The crystal's structure or ground state is in some doubt; see the notes after the results.", "values": {"mean_charges_e": {"Ba": 1.61, "Fe": 1.91, "O": -1.17}, "charges_of_unlike_sites_e": {"O1": -1.2, "O2": -1.14}, "mean_basin_volumes_Å3": {"Ba": 21.4, "Fe": 6.9, "O": 12.4}}, "structure": {"cell": {"a": 5.684, "c": 9.342}, "sites": [["Ba", "2a", 0, 0, 0], ["Ba", "2c", "1/3", "2/3", 0.25], ["Fe", "4f", "1/3", "2/3", 0.6122], ["O", "6g", 0.5, 0, 0], ["O", "6h", 0.816, 0.632, 0.25]], "relaxed_in": "r²SCAN+U (U = 2.5 eV on Fe)", "starting_structure": "a calculated one from the Alexandria database"}, "ground_state": {"method": "r²SCAN+U", "program": "our DFT code", "energy_above_hull_meV_per_atom": 28, "magnetic_order": "antiferromagnetic"}, "notes_on_the_results": {"notes": ["The remaining notes are on the crystal's structure and ground state.", "The crystal lies 28 meV per atom above another structure of this formula, in space group R3m.", "The crystal comes out as a metal with its U, which suits insulators: a U favours moments, and an order of charges or orbitals that would open a gap can be missed."]}, "run_times": {"this_property": ["Our DFT code, r²SCAN+U single point with Bader charges (20 atoms, 196 k-points, spin-polarised): 27 s on 16 vCPUs (Intel Xeon)."]}}